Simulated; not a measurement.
{"formula": "Sr2PdAuAl4", "space_group": "Amm2", "property": "plasma frequency and Fermi velocity", "method": {"name": "r²SCAN", "program": "The DFT code and BoltzTraP2 26.3.1", "known_error": "In our tests on 28 metals, its plasma frequencies missed the measured ones by 13% in the median and were mostly too high, most of all in the magnets Fe and FeSn, at 1.7 and 2.6 times the measured."}, "notes": ["BoltzTraP2 interpolated the bands from 1367 irreducible k-points. The sums over the Fermi surface are at 300 K, without spin–orbit coupling. The plasma frequency is Drude's, unscreened. All electrons are taken to have one mean free path λ, which isn't calculated. Correlations that make electrons heavier are left out."], "structure": {"cell": {"a": 7.393, "b": 4.26, "c": 11.589}, "sites": [["Sr", "2a", 0, 0, 0], ["Sr", "2b", 0.5, 0, 0.098], ["Pd", "2a", 0, 0, 0.2698], ["Au", "2b", 0.5, 0, 0.8243], ["Al", "4c", 0.1846, 0, 0.7245], ["Al", "4c", 0.3062, 0, 0.371]], "relaxed_in": "r²SCAN", "starting_structure": "a calculated one from the Open Quantum Materials Database"}, "values": {"plasma_frequency_eV": 4.32, "rms_fermi_velocity_1e5_m_per_s": 6.21, "resistivity_times_mean_free_path_1e-16_ohm_m2": 17.4, "lowest_plasma_frequency_eV": 3.64, "highest_plasma_frequency_eV": 4.88, "resistivity_times_mean_free_path_along_best_axis_1e-16_ohm_m2": 14.6, "resistivity_times_mean_free_path_along_worst_axis_1e-16_ohm_m2": 20.6}, "ground_state": {"method": "r²SCAN", "program": "dft", "energy_above_hull_meV_per_atom": 8, "magnetic_order": "none"}, "notes_on_the_results": {"notes": ["The plasma frequency is 4.88 eV along b, 4.36 along a and 3.64 along c, with a root mean square of 4.32. On their own k-mesh, these sums have 0.42 states per eV and atom at the Fermi level.", "The resistivity times λ is 14.6 × 10⁻¹⁶ Ω m² along b, 18.0 along a and 20.6 along c, with a harmonic mean of 17.4."]}, "run_times": {"this_property": ["r²SCAN single point with band energies (8 atoms, 240 k-points, bands at 83 k-points): 26 s on 4 vCPUs (AMD EPYC).", "r²SCAN single point with band energies, 6 runs (8 atoms, 240 k-points): from 12 s (bands at 204 k-points) to 32 s (bands at 1,367 k-points) on 16 vCPUs (AMD EPYC), summing to 1.8 min.", "BoltzTraP2, band interpolation and Boltzmann transport, 4 runs (8 atoms): from 8 s (5 bands, 83 irreducible k-points) to 18 s (6 bands, 1,367 irreducible k-points) on 4 vCPUs (AMD EPYC), summing to 46 s.", "Together these used 34 vCPU-minutes."]}}